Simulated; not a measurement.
{"formula": "Cs2SrV2O7", "space_group": "C2/c", "property": "refractive index and optical absorption", "method": {"name": "r²SCAN by independent particles, moved to HSE06's gap, without excitons, local fields, phonons or spin–orbit coupling", "program": "dft", "known_error": "In our tests on 54 crystals with direct gaps over 1.2 eV, it missed the refractive index measured below the gap by 3% on average, while Abbe numbers were about a quarter too high, and absorption near the edge was often only half the measured."}, "notes": ["The onsets share the error of HSE06's gap. In our tests on 35 oxides of early transition metals to which it gave over 4 eV, HSE06's gap was always wider than the measured one, mostly an edge of absorption, by 1.0 eV on average.", "Coordinates of k are in the reciprocal axes of the conventional cell.", "The remaining notes are on the crystal's structure and ground state.", "In a chromate or an alkali metal's vanadate, the gap in r²SCAN can be too wide, as four were by 15 to 23% in our tests."], "structure": {"cell": {"a": 10.845, "b": 6.197, "c": 14.414, "beta": 107.3}, "sites": [["Cs", "8f", 0.1514, 0.2212, 0.6667], ["Sr", "4c", 0.25, 0.25, 0], ["V", "8f", 0.0276, 0.2693, 0.3691], ["O", "4e", 0, 0.1499, 0.25], ["O", "8f", 0.1029, 0.4905, 0.8743], ["O", "8f", 0.1192, 0.304, 0.1143], ["O", "8f", 0.1179, 0.0896, 0.4471]], "relaxed_in": "r²SCAN", "starting_structure": "a guess, made by putting other elements into another crystal's structure, and relaxing or resizing it with learned potentials"}, "values": {"refractive_index_at_long_wavelengths": 1.81, "electronic_permittivity": 3.28, "refractive_index_at_589_nm": 1.85, "refractive_index_at_589_nm_by_polarisation": {"at 8° from c": 1.79, "along b": 1.88, "nearly perpendicular to the bc plane": 1.88}, "birefringence_at_long_wavelengths": 0.088, "birefringence_at_589_nm": 0.094, "abbe_number": 31, "onset_of_direct_absorption_at_1_per_μm_eV": 5.26, "onset_above_band_gap_eV": 0.12, "onset_of_direct_absorption_at_10_per_μm_eV": 5.36, "direct_absorption_at_589_nm_per_μm": 0, "efficiency_of_an_ideal_solar_cell_0.5_μm_thick_by_direct_absorption_percent": 0.0}, "ground_state": {"method": "r²SCAN", "program": "dft", "energy_above_hull_meV_per_atom": 0, "magnetic_order": "none"}, "notes_on_the_results": {"notes": ["Every transition is moved up by 1.23 eV, which makes the least direct gap 5.23 eV, as in HSE06. The band gap in HSE06 is 5.14 eV, and without phonons nothing is absorbed between the two.", "The transition across r²SCAN's least direct gap, at the zone-boundary point k = (1, 0, 0), is weak: its Kane energy 2|p|²/m is 0.12 eV, as a mean over polarisations. That is summed over the 2 transitions within about 0.03 eV of the lowest. The first transition at that point whose mean Kane energy is 1 eV or more lies 1.08 eV higher.", "The polarisations' onsets lie close together: their spread, from where one reaches 1 per μm to where all do, is 0.06 eV.", "Up to 12 eV, the mean ε₂, smoothed by 0.1 eV, has 6 peaks, of which the lowest in energy and the most prominent are 3.7 at 5.6 eV, 3.4 at 6.6 eV, 3.1 at 7.4 eV and 4.3 at 9.3 eV."]}, "run_times": {"this_property": ["HSE06 single point with band energies (24 atoms, 15 k-points, bands at 6 k-points): 75 s on 16 vCPUs (Intel Xeon).", "r²SCAN single point with independent-particle optics (24 atoms, 36 k-points, 18-point k-mesh for the optics, 216 bands, k·p interpolation between the k-points): 58 s on 4 vCPUs (AMD EPYC).", "r²SCAN single point with independent-particle optics (24 atoms, 36 k-points, 1 k-point for the optics, 78 empty bands): 26 s on 4 vCPUs (AMD EPYC).", "Together these used 26 vCPU-minutes."]}}